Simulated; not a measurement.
{"formula": "MgMn2S4", "space_group": "Imma", "property": "refractive index and optical absorption", "method": {"name": "r²SCAN by independent particles, moved to HSE06's gap, without excitons, local fields, phonons or spin–orbit coupling", "program": "dft", "known_error": "We have no test on magnets, and in our tests on 54 other crystals with direct gaps over 1.2 eV, it missed the refractive index measured below the gap by 3% on average."}, "notes": ["HSE06 can hold up moments and open a false gap in a compound that is really a metal, as many with one d electron or a mixed valence are.", "The onsets share the error of HSE06's gap. In our tests on 44 magnetic insulators of 3d metals, HSE06 missed the measured gap, mostly an edge of absorption, by 0.7 eV on average, and was usually too wide.", "The remaining notes are on the crystal's structure and ground state.", "r²SCAN can choose the wrong magnetic order, or give one to a crystal that really has none."], "caution": "Some of these results are doubtful; see the notes after them.", "values": {"refractive_index_at_long_wavelengths": 2.99, "electronic_permittivity": 8.93, "refractive_index_at_589_nm": 3.65, "refractive_index_at_589_nm_by_polarisation": {"along a": 4.3, "along b": 3.23, "along c": 3.3}, "birefringence_at_long_wavelengths": 0.339, "birefringence_at_589_nm": 1.069, "abbe_number": null, "onset_of_direct_absorption_at_1_per_μm_eV": 1.14, "onset_above_band_gap_eV": 0.42, "onset_of_direct_absorption_at_10_per_μm_eV": 1.58, "direct_absorption_at_589_nm_per_μm": 8.1, "efficiency_of_an_ideal_solar_cell_0.5_μm_thick_by_direct_absorption_percent": 16.8}, "structure": {"cell": {"a": 7.07, "b": 7.352, "c": 10.174}, "sites": [["Mg", "4a", 0, 0, 0], ["Mn", "4b", 0, 0, 0.5], ["Mn", "4c", 0.25, 0.25, 0.25], ["S", "8h", 0, 0.0316, 0.2507], ["S", "8i", 0.2489, 0.25, 0.4839]], "relaxed_in": "r²SCAN", "starting_structure": "a calculated one from the Alexandria database"}, "ground_state": {"method": "r²SCAN", "program": "dft", "energy_above_hull_meV_per_atom": 42, "magnetic_order": "antiferromagnetic"}, "notes_on_the_results": {"notes": ["Every transition is moved up by 0.65 eV, which makes the least direct gap 1.05 eV, as in HSE06. The band gap in HSE06 is 0.73 eV, and without phonons nothing is absorbed between the two.", "The transition across r²SCAN's least direct gap is forbidden or nearly so: its Kane energy 2|p|²/m is under 0.01 eV. The first transition at that point whose mean Kane energy is 1 eV or more lies 1.31 eV higher.", "Some polarisation reaches 1 per μm at 1.12 eV, and at 1.33 eV all of them do, a spread of 0.21 eV. By axis, it is first reached at 1.12 eV along a, 1.14 eV along b and 1.33 eV along c. In between, the strongest absorption falls back to 2.0 per μm, at 1.25 eV.", "Up to 8 eV, the mean ε₂, smoothed by 0.1 eV, has peaks of 3.8 at 1.7 eV, 9.5 at 2.5 eV, 7.6 at 4.5 eV and 5.7 at 6.2 eV.", "Light of 589 nm lies above the direct gap, so the index there is the real part of a complex one, which we haven't tested and which can change fast with the wavelength. The mean index doesn't rise from 656 nm to 486, where it is 3.25 and 3.09, so it has no Abbe number.", "Sunlight (AM1.5G) offers 59.2 mA/cm² above the band gap of 0.73 eV, of which a film 500 nm thick on a mirror, with no reflection at its front, absorbs 41.4 by direct transitions. With only the radiative loss of a perfect absorber with that gap, a film's efficiency would be 16.8%. With so indirect a gap a real film also absorbs with a phonon's help, as silicon does, and could be far more efficient. That is as uncertain as the absorption near the edge.", "The shift exceeds the gap that it corrects, so the strength of the absorption near the edge is uncertain. Where that absorption is strong, the index is uncertain too, even at long wavelengths. In a magnet one shift for all transitions is crude, and those within an ion's own shell, which colour many such crystals, are missing. Its magnetic order, with its orbitals, has less symmetry than the given structure, and so adds to any difference between polarisations. Domains, or warmth, would average that part out.", "The remaining notes are on the crystal's structure and ground state.", "Learned potentials relaxed some other structures of this formula and put them higher, and DFT didn't calculate them, so one may still be lower.", "In its magnetic order, a distortion shifts atoms by up to 0.05 Å, which is averaged out in the structure that is given.", "Calculated moments can open a gap as narrow as this crystal's in one that is really a metal, as r²SCAN's do in TaSe₂, though a real gap may also be wider."]}, "run_times": {"this_property": ["HSE06 single point with band energies (28 atoms, 18 k-points, bands at 8 k-points, spin-polarised): 2.7 min on 16 vCPUs (Intel Xeon).", "HSE06 single point with band energies (28 atoms, 18 k-points, bands at 8 k-points, spin-polarised): 87 s on 32 vCPUs (Intel Xeon).", "PBEsol+U single point, 6 runs (28 atoms, 4 k-points, spin-polarised): 12 to 32 s each on 4 vCPUs, summing to 2.1 min.", "PBEsol+U search for the lowest filling of the orbitals (28 atoms, 4 k-points, spin-polarised, light settings): 48 s on 4 vCPUs (Intel Xeon).", "r²SCAN single point with independent-particle optics (28 atoms, 192 k-points, 271 bands, k·p interpolation between the k-points, spin-polarised): 3.9 min on 16 vCPUs (AMD EPYC).", "r²SCAN single point with independent-particle optics (28 atoms, 192 k-points, 1 k-point for the optics, 74 empty bands, spin-polarised): 2.5 min on 16 vCPUs (AMD EPYC).", "Together these used 3.4 vCPU-hours."]}}